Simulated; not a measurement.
{"formula": "TiIrPtAl", "space_group": "I-4m2", "property": "Bader charges", "method": {"name": "r²SCAN, with Bader's analysis of the density", "program": "our DFT code", "known_error": "In our tests on over 100 crystals, our DFT code's and VASP's mean charges of an element differed by 0.01 e in the median, and by about 0.3 e at most, in perchlorates, where our DFT code's match a calculation with all the electrons."}, "notes": ["A Bader charge is not an oxidation state: in a salt it's usually smaller, and in an alloy it also counts how the atoms share the space.", "Our own script averages the atoms' charges, and gives any maximum of the density on a bond between two like atoms of a non-metal or metalloid to those atoms.", "Electrons between the atoms, as in an electride, count as an atom's unless the density has a maximum there.", "The values leave out spin–orbit coupling."], "values": {"mean_charges_e": {"Ti": 1.57, "Ir": -1.86, "Pt": -1.68, "Al": 1.98}, "mean_basin_volumes_Å3": {"Ti": 8.8, "Ir": 22.4, "Pt": 21.3, "Al": 5.7}}, "structure": {"cell": {"a": 4.007, "c": 7.249}, "sites": [["Ti", "2a", 0, 0, 0], ["Ir", "2c", 0, 0.5, 0.25], ["Pt", "2d", 0, 0.5, 0.75], ["Al", "2b", 0, 0, 0.5]], "relaxed_in": "r²SCAN", "starting_structure": "a calculated one from the Alexandria database"}, "ground_state": {"method": "r²SCAN", "program": "our DFT code", "energy_above_hull_meV_per_atom": 8, "magnetic_order": "none"}, "run_times": {"this_property": ["Our DFT code, r²SCAN single point with Bader charges (4 atoms, 3,456 k-points): 28 s on 4 vCPUs (AMD EPYC)."]}}